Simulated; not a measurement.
{"formula": "Lu2Co3Si5", "space_group": "C2/c", "property": "magnetic ground state among collinear orders", "method": {"name": "r²SCAN", "program": "dft", "known_error": "On metals of V to Ni other than oxides and halides in our tests, it told rightly whether a magnet has a net moment or is an antiferromagnet in 82 of 96, made strong magnets' net moments 14% too large on average, and gave moments to 13 of 22 that have no magnetic order. Its competing phases and elements may have used any of our builds. Put on one zero, their energies agreed within 0.13 meV per atom in nine of ten, but about one magnetic run in fifty ended in another state."}, "notes": ["The moments are spins alone, and a site's is that within a sphere whose radius is about 0.4 of its atom's shortest bond.", "A label such as Co1 counts that element's sites, in the structure's order.", "The polarisation is averaged over about 0.1 eV.", "Moments that are too large can reverse the polarisation's sign, as they do in iron.", "In our tests r²SCAN made most magnetic metals' net moments too large, a few by over half. A weak moment can be several times too large, and even a large one may not be real."], "caution": "Some of these results are doubtful; see the notes after them.", "structure": {"cell": {"a": 10.533, "b": 11.246, "c": 5.4, "beta": 118.3}, "sites": [["Lu", "8f", 0.2327, 0.1374, 0.2354], ["Co", "4e", 0, 0.5034, 0.25], ["Co", "8f", 0.098, 0.139, 0.6274], ["Si", "4e", 0, 0.0128, 0.25], ["Si", "4e", 0, 0.2712, 0.25], ["Si", "4e", 0, 0.7126, 0.25], ["Si", "8f", 0.1654, 0.402, 0.1668]], "relaxed_in": "r²SCAN", "starting_structure": "a calculated one from the Materials Project"}, "values": {"magnetic_order": "ferromagnetic", "kind_of_order_is_decided_in_this_method": false, "net_moment_μB_per_formula_unit": 0.57, "magnetisation_T": 0.047, "site_moments_μB": {"Co1": 0.52, "Co2": 0.08}, "spin_polarisation_at_fermi_level_percent": 0, "list_of_orders_from_another_structure_or_filling": [{"order": "parallel spins", "energy_meV_per_magnetic_atom": 0}, {"order": "spins opposed in none of the Co–Co pairs at 2.71 Å and half at 7.27 Å", "energy_meV_per_magnetic_atom": 2.7}, {"order": "spins opposed in none of the Co–Co pairs at 2.71 Å and all at 7.27 Å", "energy_meV_per_magnetic_atom": 3.6}, {"order": "spins opposed in half of the Co–Co pairs at 2.71 Å and none at 7.27 Å (0.3 μB on Co)", "energy_meV_per_magnetic_atom": 22}]}, "ground_state": {"method": "r²SCAN", "program": "dft", "energy_above_hull_meV_per_atom": 0}, "notes_on_the_results": {"notes": ["By their coarse meshes of k-points, the list's energies can be several meV off.", "The runs in the list of orders had another structure, spin state or filling of the orbitals than the ground state, so their energies don't measure the coupling of its spins.", "The crystal's relaxation began in space group Ibam with 20 atoms in the primitive cell, and didn't keep that symmetry.", "The magnetic order is undecided, since an order that lay near or below parallel spins in rougher runs has no final run on this structure. The values are for the lowest that has one.", "This is the lowest state found from nine collinear starts. The list's distances and energies, per magnetic atom, are from rougher runs with fewer k-points, on the structure to which parallel spins first relaxed. With the full k-points, and relaxed only where that promised a gain, the best other state of short period lies 83 meV per magnetic atom higher. An order that turns over less often, as with two layers up and two down, or unevenly, as with one spin in four, lies closer to parallel spins, at +34 meV per magnetic atom with the full k-points, but isn't counted as the best other state. The list leaves out further states, from +25 up. The atoms that count as magnetic here are 1/3 of the Co.", "Parallel spins gain 80 meV per magnetic atom by a distortion that changes the crystal's symmetry, to which an opposed order led.", "Another order, which lay 2.7 meV per magnetic atom above parallel spins in the rougher runs, has no final run on this state's structure. So their lead may be smaller."]}}